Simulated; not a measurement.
{"formula": "Zr6FeTe2", "space_group": "P-62m", "property": "surface energy and work function", "of": {"face": "(2 1 -3 0)", "terminations": ["Zr, with Zr at 0.25 Å, Zr at 1.04 Å, Te at 1.22 Å and Fe at 2.14 Å beneath it as cut", "Zr, with Te at 0.39 Å, 2 Zr at 0.64 Å and Fe at 1.26 Å beneath it as cut"]}, "method": {"name": "r²SCAN on a slab", "program": "dft", "known_error": "In our r²SCAN tests on four faces of Fe and Ni, work functions were 0.25 to 1.0 eV too low, and Fe's mean surface energy matched measurement; other magnets' are untested."}, "notes": ["Those differ slightly, which adds to the error of any difference between the runs, and can by itself fail a check.", "The slab was started in the crystal's magnetic order, and no other was tried at the face.", "The surface stress is rough: in our test on one face of a metal, it went from 0.8 to 1.9 N/m with the mesh and the thickness.", "The moments are sizes, for each element's outermost atoms, however deep those lie. Each is within a sphere whose radius is about 0.4 of its atom's shortest bond, so a change in that bond at the face changes the value by that alone.", "The cut isn't flat, but goes round some atoms.", "The cut breaks 18.5 Zr–Te (2.98 to 3.02 Å), 18.5 Zr–Zr (3.30 to 3.32 Å) and 1.3 Zr–Fe (3.21 Å) bonds per nm², for the two new faces together.", "The slab's two sides differ, so its energy and stress are their means, and any pair of numbers is in the order of the terminations.", "The slab is bare and stoichiometric. A learned potential (PET-OMat) chose its cut and starting positions, from which r²SCAN relaxed it, with its middle held. A reconstruction may have been missed, and no other thickness was tried.", "The values leave out spin–orbit coupling.", "The remaining notes are on the crystal's structure and ground state.", "r²SCAN can give a metal moments that are too large, or that the real one lacks, and can choose the wrong order."], "caution": "The crystal's structure or ground state is in some doubt; see the notes after the results.", "structure": {"cell": {"a": 7.766, "c": 3.68}, "sites": [["Zr", "3f", 0.4074, 0, 0], ["Zr", "3g", 0.7603, 0, 0.5], ["Fe", "1a", 0, 0, 0], ["Te", "2d", "1/3", "2/3", 0.5]], "relaxed_in": "r²SCAN", "starting_structure": "a measured one from the Crystallography Open Database", "slab": {"atoms": 72, "thickness_A": 10.2, "surface_cell": {"a": 3.68, "b": 41.1, "gamma": 90.0}}}, "values": {"mean_surface_energy_J_per_m2": 1.29, "work_function_eV": [3.52, 3.2], "mean_tensile_surface_stress_averaged_over_directions_N_per_m": 0.5, "outer_atoms_move_out_from_slab_middle_A": [{"Zr": -0.38}, {"Zr": -0.13}], "moment_within_spheres_of_topmost_atoms_μB": [{"Fe": 1.31}, {"Fe": 1.17}], "their_moment_within_spheres_in_the_crystal_μB": [{"Fe": 1.81}, {"Fe": 1.81}]}, "ground_state": {"method": "r²SCAN", "program": "dft", "energy_above_hull_meV_per_atom": 0, "magnetic_order": "ferromagnetic", "kind_of_order_is_decided_in_this_method": false}, "notes_on_the_results": {"notes": ["Another cut of this face gives 1.33 J/m², as the mean of its two sides.", "The remaining notes are on the crystal's structure and ground state.", "The magnetic order is undecided, since an order that lay near or below parallel spins in rougher runs has no final run on this structure.", "A distortion to a lower symmetry shifts atoms by up to 0.07 Å, which is averaged out in the structure that is given."]}, "run_times": {"this_property": ["The learned potential PET-OMat, first guess at the structure, which DFT may not use (36 atoms): 9 s on 4 vCPUs (Intel Xeon).", "The learned potential PET-OMat, screening and relaxations of candidate slabs, 3 runs (at most 96 atoms): from 59 s to 2.0 min (both of those: 1 face) on 16 vCPUs (AMD EPYC), summing to 4.7 min.", "r²SCAN relaxation in a fixed cell, 2 runs (36 atoms, 50 k-points, spin-polarised, cell with vacuum): 8.2 min (7 steps) and 8.4 min (6 steps) on 16 vCPUs (AMD EPYC).", "r²SCAN relaxation in a fixed cell, 4 runs (72 atoms, spin-polarised, cell with vacuum): from 8.6 min (20 k-points, 7 steps) to 16 min (10 k-points, 7 steps) on 32 vCPUs (AMD EPYC), summing to 45 min.", "r²SCAN single point, 4 runs (36 atoms, spin-polarised): from 4.3 min (105 k-points, cell with vacuum) to 5.2 min (315 k-points) on 16 vCPUs (AMD EPYC), summing to 19 min.", "r²SCAN single point, 4 runs (72 atoms, spin-polarised, cell with vacuum): from 5.8 min (45 k-points) to 6.8 min (30 k-points) on 32 vCPUs (AMD EPYC), summing to 25 min.", "r²SCAN single point (36 atoms, 390 k-points, spin-polarised): 2.9 h on 32 vCPUs (AMD EPYC).", "Together these used 140 vCPU-hours.", "These runs were for 6 cuts of its faces together."]}}